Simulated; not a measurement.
{"formula": "TiAl2", "space_group": "I4_1/amd", "property": "Bader charges", "method": {"name": "r²SCAN, with Bader's analysis of the density", "program": "our DFT code", "known_error": "In our tests on over 100 crystals, our DFT code's and VASP's mean charges of an element differed by 0.01 e in the median, and by about 0.3 e at most, in perchlorates, where our DFT code's match a calculation with all the electrons."}, "notes": ["A Bader charge is not an oxidation state: in a salt it's usually smaller, and in an alloy it also counts how the atoms share the space.", "Our own script averages the atoms' charges, and gives any maximum of the density on a bond between two like atoms of a non-metal or metalloid to those atoms.", "Electrons between the atoms, as in an electride, count as an atom's unless the density has a maximum there."], "values": {"mean_charges_e": {"Ti": 0.87, "Al": -0.44}, "mean_basin_volumes_Å3": {"Ti": 12.4, "Al": 17.3}}, "structure": {"origin_choice": 2, "cell": {"a": 3.95, "c": 24.164}, "sites": [["Ti", "8e", 0, 0.25, 0.297], ["Al", "8e", 0, 0.25, 0.125], ["Al", "8e", 0, 0.25, 0.7887]], "relaxed_in": "r²SCAN", "starting_structure": "a calculated one from the Materials Project"}, "ground_state": {"method": "r²SCAN", "program": "our DFT code", "energy_above_hull_meV_per_atom": 0, "magnetic_order": "none"}, "run_times": {"this_property": ["Our DFT code, r²SCAN single point with Bader charges (12 atoms, 484 k-points): 32 s on 4 vCPUs (Intel Xeon)."]}}